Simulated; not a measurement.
{"formula": "Sc8P3NSe3", "space_group": "R-3m", "property": "optical response and colour of a metal", "method": {"name": "r²SCAN", "program": "dft", "known_error": "In our tests on 21 metals, its reflectance near 633 nm missed the measured one by 4 percentage points in the median, but by 19 to 28 in copper, TiN and AuAl₂, and in an earlier test by 38 in VN."}, "notes": ["The spectrum is that of independent particles, without local fields or spin–orbit coupling. The free electrons' damping isn't calculated, but taken as 0.1 eV. The transitions between bands are smeared by 0.1 eV, and their lifetimes, which would smooth peaks and dips, are left out.", "A reflectance is a flat surface's at normal incidence, and the colour is that of its mirror reflection in daylight. They and ε are means over polarisations. The film is free-standing and has that mean ε, and the sunlight is AM1.5G. The sphere is far smaller than the wavelength, and a value for a range is a mean over photon energy. The dip is the lowest clear local minimum from 390 to 750 nm, and its place is only rough.", "The lowest plasmon is taken as the first energy at which ε₁ rises through zero with an ε₂ under 2, or under 5 if that zero is sharp. The strongest peak of energy loss can lie far higher. Over 8 eV ε₁ often grazes zero, so the plasmon can be many eV wide, and another zero could have counted. Its energy hasn't been tested against measurement."], "structure": {"cell": {"a": 7.408, "c": 18.677}, "sites": [["Sc", "6c", 0, 0, 0.2412], ["Sc", "18h", 0.1496, 0.8504, 0.5687], ["P", "9d", 0.5, 0, 0.5], ["N", "3b", 0, 0, 0.5], ["Se", "9e", 0.5, 0, 0]], "relaxed_in": "r²SCAN", "starting_structure": "a calculated one from the Alexandria database"}, "values": {"unscreened_plasma_energy_of_free_electrons_eV": 2.7, "least_unscreened_plasma_energy_over_polarisations_eV": 2.13, "polarisation_of_plasmon_and_onset": "across c", "lowest_plasmon_eV": 17.64, "interband_onset_eV": null, "reflectance_percent": {"450 nm": 31, "550 nm": 26, "633 nm": 29, "650 nm": 29}, "permittivity_at_633_nm": {"ε1": 3.5, "ε2": 6.7}, "dip_in_reflectance": {"wavelength_nm": 540, "reflectance_percent": 26}, "interband_ε2": {"0.5 eV": 33, "0.75 eV": 9.0, "1 eV": 13, "1.25 eV": 11, "1.5 eV": 8.5, "2 eV": 6.6, "3 eV": 8.5, "5 eV": 7.9}, "colour_CIELAB": {"L*": 59, "a*": 5, "b*": -6, "C*": 8}, "sunlight_absorbed_by_an_opaque_piece_percent": 59, "daylight_through_a_10_nm_film_percent": 55, "width_of_hyperbolic_range_eV": 0.0, "absorption_of_a_small_sphere_in_water_um2_per_um3": {"400 to 700 nm": 15, "700 to 1350 nm": 13}, "mean_interband_ε2_from_800_to_2500_nm": 12}, "ground_state": {"method": "r²SCAN", "program": "dft", "energy_above_hull_meV_per_atom": 114, "magnetic_order": "none"}, "notes_on_the_results": {"notes": ["The free electrons' plasma energy is 2.70 eV (2.9 across c and 2.1 along c). The plasmon is given for light polarised across c, where the crystal conducts best. That polarisation's ε₁ first rises through zero at 1.67 eV, but with an ε₂ of 5.4 that is too damped to count as a plasmon. The lowest zero that is sharp, or has little loss, is the plasmon at 17.64 eV.", "Up to 8 eV, the mean ε₂ of the transitions between bands has local peaks of 9.4 at 3.3 eV and 7.9 at 4.9 eV. For light polarised across c, the ε₂ of the transitions between bands is already over 1 at 0.3 eV, the lowest energy that is looked at, so no onset is given. A clear window, in which it stays under 1 just above the plasmon, is looked for only where the plasmon lies under 5 eV.", "At 633 nm, depending on the polarisation, it reflects 26% across c and 34% along c, a contrast of 7 points by the unrounded values.", "Between 0.5 and 5 eV, a small sphere of it in water absorbs with its most prominent peak at 1.60 eV, where its cross-section for each volume is 21 μm² per μm³ and ε is −1.3 + 5.9i for the polarisation that absorbs most. By 5 eV that cross-section has risen further, to 46. The sphere's plasmon needs ε₁ near −3.5 and a small ε₂.", "From 0.86 eV to 1.67 eV, ε₁ is negative for one polarisation and positive for another, and that is the widest of several such stretches. But to count as hyperbolic it has to be larger in size than ε₂ in both, and no such range is 0.05 eV wide. Within that stretch it comes nearest at 1.12 eV, where ε is −7.7 + 13i across c and 7.9 + 9.7i along c."]}, "run_times": {"this_property": ["r²SCAN single point with independent-particle optics (15 atoms, 6×6×6 k-mesh, 205 bands, k·p interpolation between the k-points): 2.6 min on 4 vCPUs (Intel Xeon)."]}}